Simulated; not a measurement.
{"material": "amorphous Ga₀.₆Ti₀.₄O₁.₄₆N₀.₁₆ on 4H-SiC", "family": "amorphous insulators on GaN and silicon carbide", "design": {"channel": "4H-SiC", "host": "Ga", "guest": "Ti", "share": 0.4, "nitrogen": 0.1}, "what": "one periodic stack of amorphous Ga₀.₆Ti₀.₄O₁.₄₆N₀.₁₆ and 4H-SiC(0001), with two interfaces", "formula": "Ga24Ti16C120H24N8O68Si120", "method": "Quenched from the melt with the learned potential PET-MAD, and partly relaxed in r²SCAN with the channel's inner planes held. The barriers use this stack's line-up, HSE06 edges for the channel, and dielectric-dependent PBE0 edges for the vibrating glass. The channel is two mirrored halves, whose backs are capped with hydrogen and face each other across a gap.", "check_against_measurements": {"summary": "Barriers for holes were compared with 18 photoemission values from three groups, mostly of simple oxides on GaN. A change of insulator within one group's values was 0.63 eV off, against 1.03 eV for predicting no change, but among the metal oxides alone it was hardly better than predicting no change. Barriers for electrons failed the same check (1.6 eV off, no better than no change), and oxynitrides, the interface's own dipole and the other properties are unchecked.", "properties": {"barrier for holes": {"bar": "missed, with an error in a change of 0.63 eV, where 0.5 was allowed and predicting no change gives 1.03", "least_change_taken_as_resolved": "0.65 eV"}}, "failed": {"barrier for electrons": "an error in a change of 1.63 eV, against a bar of 0.50 and 1.60 for predicting no change"}}, "known_limit": "Against 12 measured cases on GaN and SiC, ten of this method's conduction edges were within about 0.8 eV, as often high as low. MgO's was about 3 eV too low, and that of an oxide of Al and Ti 1.5 eV too high. So a change in the barrier for electrons between insulators was no better than predicting none.", "caveats": ["By our own rule, a cell is partly crystallised if its cations' strongest Bragg peak is over half a perfect crystal's. Glassy ones have 0.15 to 0.4 of it, and some lie between.", "The hybrid's gaps of these glasses can miss those of real films by about 2 eV either way. Silica's is 9.9 eV against a measured 8.9 (Afanas'ev and Stesmans, 2000), and MgO's barriers on GaN are 2.3 eV for holes and 0.1 for electrons, against a measured 1.2 and 2.8 (Supardan and colleagues, 2019)."], "quench_ps": 13.8, "partly_crystallised": false, "strongest_bragg_peak_of_the_cations": 0.299, "barriers_ev": {"electrons": -0.0, "holes": 1.704}, "r2scan_gap_at_one_k_point_ev": 1.914, "largest_force_left_ev_angstrom": 0.054, "structure_from_learned_potential": {"lattice_angstrom": [[9.228, 5.328, 0.0], [-9.228, 5.328, 0.0], [0.0, 0.0, 44.768]], "sites_fractional": [["Si", 0.998, 0.5021, 0.6125], ["Si", 0.1742, 0.8362, 0.6119], ["Si", 0.0033, 0.0028, 0.6132], ["Si", 0.1626, 0.3335, 0.6122], ["Si", 0.331, 0.665, 0.6119], ["Si", 0.3348, 0.1694, 0.6125], ["Si", 0.5008, 0.5045, 0.6118], ["Si", 0.6639, 0.8342, 0.613], ["Si", 0.5003, 0.0022, 0.6127], ["Si", 0.6663, 0.3359, 0.6116], ["Si", 0.8367, 0.6707, 0.6134], ["Si", 0.8329, 0.1696, 0.6113], ["C", 0.1662, 0.6665, 0.598], ["C", 0.3364, 0.0042, 0.5979], ["C", 0.1675, 0.169, 0.5986], ["C", 0.3311, 0.499, 0.5981], ["C", 0.4978, 0.8337, 0.5984], ["C", 0.5, 0.3363, 0.5985], ["C", 0.6692, 0.6707, 0.5986], ["C", 0.8339, 0.0007, 0.5994], ["C", 0.6661, 0.1681, 0.5979], ["C", 0.8326, 0.5024, 0.5982], ["C", 0.0047, 0.8371, 0.599], ["C", 0.9985, 0.3354, 0.5977], ["Si", 0.1665, 0.6665, 0.5559], ["Si", 0.3339, 0.0007, 0.5559], ["Si", 0.1668, 0.167, 0.5562], ["Si", 0.3327, 0.4997, 0.5559], ["Si", 0.4994, 0.8333, 0.5562], ["Si", 0.4999, 0.3338, 0.5561], ["Si", 0.6674, 0.6676, 0.5563], ["Si", 0.8334, 0.9997, 0.5564], ["Si", 0.6665, 0.1668, 0.5559], ["Si", 0.8332, 0.5004, 0.5561], ["Si", 0.0009, 0.8341, 0.5565], ["Si", 0.9996, 0.3338, 0.5558], ["C", 0.1667, 0.5, 0.542], ["C", 0.3333, 0.8333, 0.542], ["C", 0.1667, 1.0, 0.542], ["C", 0.3333, 0.3333, 0.542], ["C", 0.5, 0.6667, 0.542], ["C", 0.5, 0.1667, 0.542], ["C", 0.6667, 0.5, 0.542], ["C", 0.8333, 0.8333, 0.542], ["C", 0.6667, 1.0, 0.542], ["C", 0.8333, 0.3333, 0.542], ["C", 0.0, 0.6667, 0.542], ["C", 0.0, 0.1667, 0.542], ["Si", 0.1667, 0.5, 0.4997], ["Si", 0.3333, 0.8333, 0.4997], ["Si", 0.1667, 1.0, 0.4997], ["Si", 0.3333, 0.3333, 0.4997], ["Si", 0.5, 0.6667, 0.4997], ["Si", 0.5, 0.1667, 0.4997], ["Si", 0.6667, 0.5, 0.4997], ["Si", 0.8333, 0.8333, 0.4997], ["Si", 0.6667, 1.0, 0.4997], ["Si", 0.8333, 0.3333, 0.4997], ["Si", 0.0, 0.6667, 0.4997], ["Si", 0.0, 0.1667, 0.4997], ["C", 0.1667, 0.6667, 0.4856], ["C", 0.3333, 0.0, 0.4856], ["C", 0.1667, 0.1667, 0.4856], ["C", 0.3333, 0.5, 0.4856], ["C", 0.5, 0.8333, 0.4856], ["C", 0.5, 0.3333, 0.4856], ["C", 0.6667, 0.6667, 0.4856], ["C", 0.8333, 0.0, 0.4856], ["C", 0.6667, 0.1667, 0.4856], ["C", 0.8333, 0.5, 0.4856], ["C", 0.0, 0.8333, 0.4856], ["C", 0.0, 0.3333, 0.4856], ["Si", 0.1667, 0.6667, 0.4434], ["Si", 0.3333, 0.0, 0.4434], ["Si", 0.1667, 0.1667, 0.4434], ["Si", 0.3333, 0.5, 0.4434], ["Si", 0.5, 0.8333, 0.4434], ["Si", 0.5, 0.3333, 0.4434], ["Si", 0.6667, 0.6667, 0.4434], ["Si", 0.8333, 0.0, 0.4434], ["Si", 0.6667, 0.1667, 0.4434], ["Si", 0.8333, 0.5, 0.4434], ["Si", 0.0, 0.8333, 0.4434], ["Si", 0.0, 0.3333, 0.4434], ["C", 1.0, 0.5, 0.4295], ["C", 0.1667, 0.8333, 0.4295], ["C", 0.0, 0.0, 0.4295], ["C", 0.1667, 0.3333, 0.4295], ["C", 0.3333, 0.6667, 0.4295], ["C", 0.3333, 0.1667, 0.4295], ["C", 0.5, 0.5, 0.4295], ["C", 0.6667, 0.8333, 0.4295], ["C", 0.5, 1.0, 0.4295], ["C", 0.6667, 0.3333, 0.4295], ["C", 0.8333, 0.6667, 0.4295], ["C", 0.8333, 0.1667, 0.4295], ["Si", 1.0, 0.5, 0.3872], ["Si", 0.1667, 0.8333, 0.3872], ["Si", 0.0, 0.0, 0.3872], ["Si", 0.1667, 0.3333, 0.3872], ["Si", 0.3333, 0.6667, 0.3872], ["Si", 0.3333, 0.1667, 0.3872], ["Si", 0.5, 0.5, 0.3872], ["Si", 0.6667, 0.8333, 0.3872], ["Si", 0.5, 1.0, 0.3872], ["Si", 0.6667, 0.3333, 0.3872], ["Si", 0.8333, 0.6667, 0.3872], ["Si", 0.8333, 0.1667, 0.3872], ["C", 0.1667, 0.6667, 0.3731], ["C", 0.3333, 0.0, 0.3731], ["C", 0.1667, 0.1667, 0.3731], ["C", 0.3333, 0.5, 0.3731], ["C", 0.5, 0.8333, 0.3731], ["C", 0.5, 0.3333, 0.3731], ["C", 0.6667, 0.6667, 0.3731], ["C", 0.8333, 0.0, 0.3731], ["C", 0.6667, 0.1667, 0.3731], ["C", 0.8333, 0.5, 0.3731], ["C", 0.0, 0.8333, 0.3731], ["C", 0.0, 0.3333, 0.3731], ["H", 0.1667, 0.6667, 0.3492], ["H", 0.3333, 0.0, 0.3492], ["H", 0.1667, 0.1667, 0.3492], ["H", 0.3333, 0.5, 0.3492], ["H", 0.5, 0.8333, 0.3492], ["H", 0.5, 0.3333, 0.3492], ["H", 0.6667, 0.6667, 0.3492], ["H", 0.8333, 0.0, 0.3492], ["H", 0.6667, 0.1667, 0.3492], ["H", 0.8333, 0.5, 0.3492], ["H", 0.0, 0.8333, 0.3492], ["H", 0.0, 0.3333, 0.3492], ["Si", 0.0011, 0.5023, 0.999], ["Si", 0.165, 0.8342, 0.0004], ["Si", 0.0029, 0.0018, 0.9995], ["Si", 0.1634, 0.3344, 0.9998], ["Si", 0.3332, 0.6692, 0.0007], ["Si", 0.3326, 0.1679, 0.0001], ["Si", 0.4967, 0.5027, 0.9994], ["Si", 0.6682, 0.8356, 0.002], ["Si", 0.5013, 0.0023, 0.0007], ["Si", 0.6635, 0.3325, 0.9995], ["Si", 0.8246, 0.6607, 0.9977], ["Si", 0.8313, 0.1667, 0.001], ["C", 0.1659, 0.6688, 0.0142], ["C", 0.3322, 0.9997, 0.014], ["C", 0.1662, 0.1677, 0.014], ["C", 0.3302, 0.501, 0.0138], ["C", 0.5004, 0.8352, 0.0144], ["C", 0.4987, 0.3355, 0.0137], ["C", 0.6653, 0.6671, 0.0143], ["C", 0.8365, 0.0017, 0.0144], ["C", 0.6658, 0.1682, 0.0145], ["C", 0.8323, 0.4997, 0.0126], ["C", 0.9958, 0.831, 0.0122], ["C", 0.9975, 0.3352, 0.0139], ["Si", 0.1664, 0.6669, 0.0563], ["Si", 0.3331, 0.9998, 0.0563], ["Si", 0.1665, 0.1669, 0.0561], ["Si", 0.3328, 0.5, 0.0561], ["Si", 0.4999, 0.8335, 0.0565], ["Si", 0.4998, 0.3339, 0.0559], ["Si", 0.6667, 0.6664, 0.0562], ["Si", 0.8345, 0.0004, 0.0565], ["Si", 0.6666, 0.1673, 0.0564], ["Si", 0.8331, 0.4999, 0.0556], ["Si", 0.9988, 0.8327, 0.0557], ["Si", 0.9995, 0.334, 0.0561], ["C", 0.1667, 0.5, 0.0702], ["C", 0.3333, 0.8333, 0.0702], ["C", 0.1667, 1.0, 0.0702], ["C", 0.3333, 0.3333, 0.0702], ["C", 0.5, 0.6667, 0.0702], ["C", 0.5, 0.1667, 0.0702], ["C", 0.6667, 0.5, 0.0702], ["C", 0.8333, 0.8333, 0.0702], ["C", 0.6667, 1.0, 0.0702], ["C", 0.8333, 0.3333, 0.0702], ["C", 0.0, 0.6667, 0.0702], ["C", 0.0, 0.1667, 0.0702], ["Si", 0.1667, 0.5, 0.1125], ["Si", 0.3333, 0.8333, 0.1125], ["Si", 0.1667, 1.0, 0.1125], ["Si", 0.3333, 0.3333, 0.1125], ["Si", 0.5, 0.6667, 0.1125], ["Si", 0.5, 0.1667, 0.1125], ["Si", 0.6667, 0.5, 0.1125], ["Si", 0.8333, 0.8333, 0.1125], ["Si", 0.6667, 1.0, 0.1125], ["Si", 0.8333, 0.3333, 0.1125], ["Si", 0.0, 0.6667, 0.1125], ["Si", 0.0, 0.1667, 0.1125], ["C", 0.1667, 0.6667, 0.1266], ["C", 0.3333, 0.0, 0.1266], ["C", 0.1667, 0.1667, 0.1266], ["C", 0.3333, 0.5, 0.1266], ["C", 0.5, 0.8333, 0.1266], ["C", 0.5, 0.3333, 0.1266], ["C", 0.6667, 0.6667, 0.1266], ["C", 0.8333, 0.0, 0.1266], ["C", 0.6667, 0.1667, 0.1266], ["C", 0.8333, 0.5, 0.1266], ["C", 0.0, 0.8333, 0.1266], ["C", 0.0, 0.3333, 0.1266], ["Si", 0.1667, 0.6667, 0.1687], ["Si", 0.3333, 0.0, 0.1687], ["Si", 0.1667, 0.1667, 0.1687], ["Si", 0.3333, 0.5, 0.1687], ["Si", 0.5, 0.8333, 0.1687], ["Si", 0.5, 0.3333, 0.1687], ["Si", 0.6667, 0.6667, 0.1687], ["Si", 0.8333, 0.0, 0.1687], ["Si", 0.6667, 0.1667, 0.1687], ["Si", 0.8333, 0.5, 0.1687], ["Si", 0.0, 0.8333, 0.1687], ["Si", 0.0, 0.3333, 0.1687], ["C", 1.0, 0.5, 0.1827], ["C", 0.1667, 0.8333, 0.1827], ["C", 0.0, 0.0, 0.1827], ["C", 0.1667, 0.3333, 0.1827], ["C", 0.3333, 0.6667, 0.1827], ["C", 0.3333, 0.1667, 0.1827], ["C", 0.5, 0.5, 0.1827], ["C", 0.6667, 0.8333, 0.1827], ["C", 0.5, 1.0, 0.1827], ["C", 0.6667, 0.3333, 0.1827], ["C", 0.8333, 0.6667, 0.1827], ["C", 0.8333, 0.1667, 0.1827], ["Si", 1.0, 0.5, 0.225], ["Si", 0.1667, 0.8333, 0.225], ["Si", 0.0, 0.0, 0.225], ["Si", 0.1667, 0.3333, 0.225], ["Si", 0.3333, 0.6667, 0.225], ["Si", 0.3333, 0.1667, 0.225], ["Si", 0.5, 0.5, 0.225], ["Si", 0.6667, 0.8333, 0.225], ["Si", 0.5, 1.0, 0.225], ["Si", 0.6667, 0.3333, 0.225], ["Si", 0.8333, 0.6667, 0.225], ["Si", 0.8333, 0.1667, 0.225], ["C", 0.1667, 0.6667, 0.2391], ["C", 0.3333, 0.0, 0.2391], ["C", 0.1667, 0.1667, 0.2391], ["C", 0.3333, 0.5, 0.2391], ["C", 0.5, 0.8333, 0.2391], ["C", 0.5, 0.3333, 0.2391], ["C", 0.6667, 0.6667, 0.2391], ["C", 0.8333, 0.0, 0.2391], ["C", 0.6667, 0.1667, 0.2391], ["C", 0.8333, 0.5, 0.2391], ["C", 0.0, 0.8333, 0.2391], ["C", 0.0, 0.3333, 0.2391], ["H", 0.1667, 0.6667, 0.263], ["H", 0.3333, 0.0, 0.263], ["H", 0.1667, 0.1667, 0.263], ["H", 0.3333, 0.5, 0.263], ["H", 0.5, 0.8333, 0.263], ["H", 0.5, 0.3333, 0.263], ["H", 0.6667, 0.6667, 0.263], ["H", 0.8333, 0.0, 0.263], ["H", 0.6667, 0.1667, 0.263], ["H", 0.8333, 0.5, 0.263], ["H", 0.0, 0.8333, 0.263], ["H", 0.0, 0.3333, 0.263], ["Ga", 0.9998, 0.1685, 0.6761], ["Ti", 0.667, 0.0074, 0.677], ["Ti", 0.9144, 0.828, 0.8684], ["O", 0.8416, 0.5055, 0.7001], ["Ga", 0.6341, 0.6745, 0.9421], ["O", 0.8242, 0.0333, 0.6947], ["Ti", 0.6844, 0.5074, 0.8229], ["Ga", 0.2595, 0.3513, 0.8847], ["Ga", 0.5013, 0.2364, 0.8702], ["O", 0.6693, 0.1819, 0.6923], ["O", 0.0176, 0.0114, 0.9615], ["O", 0.6357, 0.6535, 0.6995], ["O", 0.1418, 0.3314, 0.6489], ["O", 0.3263, 0.4955, 0.6958], ["O", 0.1138, 0.2096, 0.9081], ["N", 0.2195, 0.4469, 0.8054], ["Ti", 0.5101, 0.6536, 0.6756], ["O", 0.8802, 0.9774, 0.8621], ["O", 0.3027, 0.0304, 0.9146], ["O", 0.5145, 0.0129, 0.9639], ["O", 0.5848, 0.3233, 0.7956], ["O", 0.6453, 0.835, 0.6498], ["O", 0.3385, 0.1672, 0.6493], ["O", 0.3174, 0.8471, 0.7328], ["Ti", 0.8044, 0.0359, 0.7818], ["O", 0.8458, 0.6196, 0.8059], ["Ga", 0.157, 0.4884, 0.8433], ["O", 0.0595, 0.8915, 0.8428], ["Ti", 0.2527, 0.8849, 0.7681], ["O", 0.4154, 0.0779, 0.7716], ["O", 0.6515, 0.3232, 0.9628], ["O", 0.1691, 0.6482, 0.6955], ["O", 0.5995, 0.7891, 0.9124], ["Ti", 0.5072, 0.2055, 0.6794], ["Ga", 0.4931, 0.8442, 0.7382], ["O", 0.1595, 0.8299, 0.9621], ["Ga", 0.47, 0.1434, 0.9405], ["O", 0.7615, 0.8383, 0.7811], ["Ti", 0.1705, 0.5038, 0.6751], ["O", 0.576, 0.8551, 0.8543], ["O", 0.7725, 0.3131, 0.7551], ["Ga", 0.887, 0.7499, 0.774], ["N", 0.7096, 0.1057, 0.8069], ["Ga", 0.3998, 0.2432, 0.7789], ["O", 0.3473, 0.0401, 0.695], ["O", 0.67, 0.8404, 0.9652], ["O", 0.8484, 0.6797, 0.6493], ["Ga", 0.3681, 0.9317, 0.8897], ["O", 0.6621, 0.3309, 0.6484], ["O", 0.2462, 0.7486, 0.9065], ["Ga", 0.8524, 0.3987, 0.8693], ["Ga", 0.2685, 0.5994, 0.7766], ["Ga", 0.8295, 0.3507, 0.6725], ["N", 0.3522, 0.5445, 0.8649], ["Ga", 0.621, 0.0474, 0.8456], ["O", 0.724, 0.6091, 0.7523], ["Ga", 0.6811, 0.5154, 0.7143], ["O", 0.7959, 0.6416, 0.9612], ["O", 0.1562, 0.1701, 0.6977], ["N", 0.4533, 0.0522, 0.8563], ["N", 0.5071, 0.3374, 0.7064], ["O", 0.9635, 0.2105, 0.7584], ["Ga", 0.3648, 0.4312, 0.8291], ["O", 0.5352, 0.5358, 0.8067], ["Ga", 0.1277, 0.9593, 0.9342], ["Ga", 0.1672, 0.0221, 0.6765], ["O", 0.5544, 0.2854, 0.9106], ["Ti", 0.6604, 0.9771, 0.9341], ["O", 0.4965, 0.5179, 0.9635], ["Ti", 0.9368, 0.1473, 0.8784], ["O", 0.1975, 0.8393, 0.648], ["O", 0.0952, 0.2971, 0.8583], ["O", 0.2638, 0.76, 0.7921], ["Ti", 0.6305, 0.1742, 0.7778], ["O", 0.0214, 0.5241, 0.9622], ["N", 0.0803, 0.8923, 0.7743], ["O", 0.3294, 0.1542, 0.964], ["O", 0.9888, 0.8563, 0.9057], ["O", 0.828, 0.1501, 0.9646], ["N", 0.9966, 0.5043, 0.6511], ["O", 0.0907, 0.837, 0.6952], ["O", 0.6457, 0.0153, 0.7536], ["Ti", 0.1814, 0.6789, 0.943], ["O", 0.5074, 0.008, 0.6492], ["Ti", 0.5638, 0.7065, 0.8731], ["O", 0.9827, 0.0881, 0.8024], ["Ga", 0.9767, 0.6611, 0.6742], ["O", 0.6512, 0.5739, 0.9101], ["O", 0.8541, 0.4678, 0.907], ["Ga", 0.0973, 0.0021, 0.8094], ["O", 0.7152, 0.6753, 0.8549], ["O", 0.6832, 0.3836, 0.853], ["O", 0.0182, 0.0201, 0.6503], ["O", 0.0954, 0.5062, 0.7541], ["O", 0.3242, 0.6494, 0.6489], ["Ga", 0.5924, 0.6576, 0.7711], ["Ga", 0.3256, 0.3303, 0.7127], ["O", 0.3278, 0.6826, 0.9638], ["Ti", 0.948, 0.3558, 0.7389], ["O", 0.3844, 0.3152, 0.8608], ["Ga", 0.133, 0.2648, 0.7838], ["O", 0.5528, 0.0148, 0.9109], ["O", 0.9951, 0.3382, 0.6971], ["O", 0.0156, 0.5247, 0.8507], ["O", 0.257, 0.1985, 0.8075], ["O", 0.8006, 0.2004, 0.8671], ["O", 0.8313, 0.1717, 0.6484], ["N", 0.4429, 0.6702, 0.756], ["O", 0.1487, 0.3285, 0.9638], ["Ga", 0.0028, 0.1736, 0.9442], ["O", 0.2953, 0.304, 0.7547], ["Ti", 0.2899, 0.844, 0.6877], ["Ti", 0.7118, 0.4619, 0.9281], ["O", 0.499, 0.8436, 0.6956], ["O", 0.5041, 0.5241, 0.6479], ["O", 0.8447, 0.0738, 0.9161]]}, "structure_after_r2scan": {"lattice_angstrom": [[9.228, 5.328, 0.0], [-9.228, 5.328, 0.0], [0.0, 0.0, 44.768]], "sites_fractional": [["Si", 0.9976, 0.4986, 0.6126], ["Si", 0.1741, 0.8334, 0.6114], ["Si", 0.0033, 0.9997, 0.6128], ["Si", 0.1629, 0.3308, 0.6117], ["Si", 0.3311, 0.6626, 0.6118], ["Si", 0.3344, 0.1657, 0.6124], ["Si", 0.501, 0.5015, 0.6115], ["Si", 0.6641, 0.8311, 0.6125], ["Si", 0.5006, 0.9992, 0.6124], ["Si", 0.6661, 0.3327, 0.6116], ["Si", 0.8362, 0.6679, 0.6131], ["Si", 0.8331, 0.1666, 0.6111], ["C", 0.1661, 0.6638, 0.598], ["C", 0.3364, 0.0015, 0.5977], ["C", 0.1677, 0.1665, 0.5986], ["C", 0.3316, 0.4971, 0.598], ["C", 0.4979, 0.8311, 0.5984], ["C", 0.4997, 0.3333, 0.5986], ["C", 0.669, 0.668, 0.5984], ["C", 0.8339, 0.9982, 0.5993], ["C", 0.6665, 0.1658, 0.5978], ["C", 0.8323, 0.4997, 0.5982], ["C", 0.0045, 0.8344, 0.5989], ["C", 0.9986, 0.3327, 0.5976], ["Si", 0.1663, 0.6658, 0.5559], ["Si", 0.334, 0.0003, 0.5558], ["Si", 0.167, 0.1666, 0.5561], ["Si", 0.3327, 0.4993, 0.5559], ["Si", 0.4992, 0.8328, 0.5561], ["Si", 0.4998, 0.3332, 0.5561], ["Si", 0.6674, 0.6671, 0.5562], ["Si", 0.8334, 0.9993, 0.5563], ["Si", 0.6665, 0.1665, 0.5558], ["Si", 0.8331, 0.4999, 0.5561], ["Si", 0.0009, 0.8337, 0.5564], ["Si", 0.9995, 0.3334, 0.5558], ["C", 0.1667, 0.5, 0.542], ["C", 0.3333, 0.8333, 0.542], ["C", 0.1667, 1.0, 0.542], ["C", 0.3333, 0.3333, 0.542], ["C", 0.5, 0.6667, 0.542], ["C", 0.5, 0.1667, 0.542], ["C", 0.6667, 0.5, 0.542], ["C", 0.8333, 0.8333, 0.542], ["C", 0.6667, 1.0, 0.542], ["C", 0.8333, 0.3333, 0.542], ["C", 0.0, 0.6667, 0.542], ["C", 0.0, 0.1667, 0.542], ["Si", 0.1667, 0.5, 0.4997], ["Si", 0.3333, 0.8333, 0.4997], ["Si", 0.1667, 1.0, 0.4997], ["Si", 0.3333, 0.3333, 0.4997], ["Si", 0.5, 0.6667, 0.4997], ["Si", 0.5, 0.1667, 0.4997], ["Si", 0.6667, 0.5, 0.4997], ["Si", 0.8333, 0.8333, 0.4997], ["Si", 0.6667, 1.0, 0.4997], ["Si", 0.8333, 0.3333, 0.4997], ["Si", 0.0, 0.6667, 0.4997], ["Si", 0.0, 0.1667, 0.4997], ["C", 0.1667, 0.6667, 0.4856], ["C", 0.3333, 0.0, 0.4856], ["C", 0.1667, 0.1667, 0.4856], ["C", 0.3333, 0.5, 0.4856], ["C", 0.5, 0.8333, 0.4856], ["C", 0.5, 0.3333, 0.4856], ["C", 0.6667, 0.6667, 0.4856], ["C", 0.8333, 0.0, 0.4856], ["C", 0.6667, 0.1667, 0.4856], ["C", 0.8333, 0.5, 0.4856], ["C", 0.0, 0.8333, 0.4856], ["C", 0.0, 0.3333, 0.4856], ["Si", 0.1667, 0.6667, 0.4434], ["Si", 0.3333, 0.0, 0.4434], ["Si", 0.1667, 0.1667, 0.4434], ["Si", 0.3333, 0.5, 0.4434], ["Si", 0.5, 0.8333, 0.4434], ["Si", 0.5, 0.3333, 0.4434], ["Si", 0.6667, 0.6667, 0.4434], ["Si", 0.8333, 0.0, 0.4434], ["Si", 0.6667, 0.1667, 0.4434], ["Si", 0.8333, 0.5, 0.4434], ["Si", 0.0, 0.8333, 0.4434], ["Si", 0.0, 0.3333, 0.4434], ["C", 1.0, 0.5, 0.4295], ["C", 0.1667, 0.8333, 0.4295], ["C", 0.0, 0.0, 0.4295], ["C", 0.1667, 0.3333, 0.4295], ["C", 0.3333, 0.6667, 0.4295], ["C", 0.3333, 0.1667, 0.4295], ["C", 0.5, 0.5, 0.4295], ["C", 0.6667, 0.8333, 0.4295], ["C", 0.5, 1.0, 0.4295], ["C", 0.6667, 0.3333, 0.4295], ["C", 0.8333, 0.6667, 0.4295], ["C", 0.8333, 0.1667, 0.4295], ["Si", 1.0, 0.5, 0.3872], ["Si", 0.1667, 0.8333, 0.3872], ["Si", 0.0, 0.0, 0.3872], ["Si", 0.1667, 0.3333, 0.3872], ["Si", 0.3333, 0.6667, 0.3872], ["Si", 0.3333, 0.1667, 0.3872], ["Si", 0.5, 0.5, 0.3872], ["Si", 0.6667, 0.8333, 0.3872], ["Si", 0.5, 1.0, 0.3872], ["Si", 0.6667, 0.3333, 0.3872], ["Si", 0.8333, 0.6667, 0.3872], ["Si", 0.8333, 0.1667, 0.3872], ["C", 0.1667, 0.6667, 0.3731], ["C", 0.3333, 0.0, 0.3731], ["C", 0.1667, 0.1667, 0.3731], ["C", 0.3333, 0.5, 0.3731], ["C", 0.5, 0.8333, 0.3731], ["C", 0.5, 0.3333, 0.3731], ["C", 0.6667, 0.6667, 0.3731], ["C", 0.8333, 0.0, 0.3731], ["C", 0.6667, 0.1667, 0.3731], ["C", 0.8333, 0.5, 0.3731], ["C", 0.0, 0.8333, 0.3731], ["C", 0.0, 0.3333, 0.3731], ["H", 0.1667, 0.6667, 0.3492], ["H", 0.3333, 0.0, 0.3492], ["H", 0.1667, 0.1667, 0.3492], ["H", 0.3333, 0.5, 0.3492], ["H", 0.5, 0.8333, 0.3492], ["H", 0.5, 0.3333, 0.3492], ["H", 0.6667, 0.6667, 0.3492], ["H", 0.8333, 0.0, 0.3492], ["H", 0.6667, 0.1667, 0.3492], ["H", 0.8333, 0.5, 0.3492], ["H", 0.0, 0.8333, 0.3492], ["H", 0.0, 0.3333, 0.3492], ["Si", 0.0009, 0.5016, 0.9989], ["Si", 0.166, 0.8337, 0.0006], ["Si", 0.003, 0.001, 1.0], ["Si", 0.1638, 0.334, 0.9997], ["Si", 0.3332, 0.668, 0.0006], ["Si", 0.332, 0.1666, 1.0], ["Si", 0.4967, 0.5019, 0.9995], ["Si", 0.6685, 0.8341, 0.0022], ["Si", 0.5024, 0.0017, 0.0004], ["Si", 0.6639, 0.3319, 0.9998], ["Si", 0.826, 0.6607, 0.9982], ["Si", 0.8314, 0.1655, 0.0007], ["C", 0.1662, 0.668, 0.0142], ["C", 0.3333, 0.9996, 0.0138], ["C", 0.1669, 0.1676, 0.0141], ["C", 0.3304, 0.5002, 0.0138], ["C", 0.5006, 0.8344, 0.0142], ["C", 0.4983, 0.3343, 0.0135], ["C", 0.6657, 0.666, 0.0145], ["C", 0.8363, 0.0009, 0.0145], ["C", 0.6664, 0.1675, 0.0145], ["C", 0.8326, 0.499, 0.0128], ["C", 0.9968, 0.8306, 0.0125], ["C", 0.9976, 0.3343, 0.0138], ["Si", 0.1664, 0.6667, 0.0563], ["Si", 0.3334, 0.9998, 0.0562], ["Si", 0.1668, 0.167, 0.0561], ["Si", 0.3326, 0.4998, 0.056], ["Si", 0.4998, 0.8334, 0.0564], ["Si", 0.4995, 0.3335, 0.0558], ["Si", 0.6667, 0.6662, 0.0563], ["Si", 0.8345, 0.0003, 0.0565], ["Si", 0.6668, 0.1671, 0.0564], ["Si", 0.8332, 0.4996, 0.0556], ["Si", 0.9988, 0.8325, 0.0557], ["Si", 0.9993, 0.3338, 0.056], ["C", 0.1667, 0.5, 0.0702], ["C", 0.3333, 0.8333, 0.0702], ["C", 0.1667, 1.0, 0.0702], ["C", 0.3333, 0.3333, 0.0702], ["C", 0.5, 0.6667, 0.0702], ["C", 0.5, 0.1667, 0.0702], ["C", 0.6667, 0.5, 0.0702], ["C", 0.8333, 0.8333, 0.0702], ["C", 0.6667, 1.0, 0.0702], ["C", 0.8333, 0.3333, 0.0702], ["C", 0.0, 0.6667, 0.0702], ["C", 0.0, 0.1667, 0.0702], ["Si", 0.1667, 0.5, 0.1125], ["Si", 0.3333, 0.8333, 0.1125], ["Si", 0.1667, 1.0, 0.1125], ["Si", 0.3333, 0.3333, 0.1125], ["Si", 0.5, 0.6667, 0.1125], ["Si", 0.5, 0.1667, 0.1125], ["Si", 0.6667, 0.5, 0.1125], ["Si", 0.8333, 0.8333, 0.1125], ["Si", 0.6667, 1.0, 0.1125], ["Si", 0.8333, 0.3333, 0.1125], ["Si", 0.0, 0.6667, 0.1125], ["Si", 0.0, 0.1667, 0.1125], ["C", 0.1667, 0.6667, 0.1266], ["C", 0.3333, 0.0, 0.1266], ["C", 0.1667, 0.1667, 0.1266], ["C", 0.3333, 0.5, 0.1266], ["C", 0.5, 0.8333, 0.1266], ["C", 0.5, 0.3333, 0.1266], ["C", 0.6667, 0.6667, 0.1266], ["C", 0.8333, 0.0, 0.1266], ["C", 0.6667, 0.1667, 0.1266], ["C", 0.8333, 0.5, 0.1266], ["C", 0.0, 0.8333, 0.1266], ["C", 0.0, 0.3333, 0.1266], ["Si", 0.1667, 0.6667, 0.1687], ["Si", 0.3333, 0.0, 0.1687], ["Si", 0.1667, 0.1667, 0.1687], ["Si", 0.3333, 0.5, 0.1687], ["Si", 0.5, 0.8333, 0.1687], ["Si", 0.5, 0.3333, 0.1687], ["Si", 0.6667, 0.6667, 0.1687], ["Si", 0.8333, 0.0, 0.1687], ["Si", 0.6667, 0.1667, 0.1687], ["Si", 0.8333, 0.5, 0.1687], ["Si", 0.0, 0.8333, 0.1687], ["Si", 0.0, 0.3333, 0.1687], ["C", 1.0, 0.5, 0.1827], ["C", 0.1667, 0.8333, 0.1827], ["C", 0.0, 0.0, 0.1827], ["C", 0.1667, 0.3333, 0.1827], ["C", 0.3333, 0.6667, 0.1827], ["C", 0.3333, 0.1667, 0.1827], ["C", 0.5, 0.5, 0.1827], ["C", 0.6667, 0.8333, 0.1827], ["C", 0.5, 1.0, 0.1827], ["C", 0.6667, 0.3333, 0.1827], ["C", 0.8333, 0.6667, 0.1827], ["C", 0.8333, 0.1667, 0.1827], ["Si", 1.0, 0.5, 0.225], ["Si", 0.1667, 0.8333, 0.225], ["Si", 0.0, 0.0, 0.225], ["Si", 0.1667, 0.3333, 0.225], ["Si", 0.3333, 0.6667, 0.225], ["Si", 0.3333, 0.1667, 0.225], ["Si", 0.5, 0.5, 0.225], ["Si", 0.6667, 0.8333, 0.225], ["Si", 0.5, 1.0, 0.225], ["Si", 0.6667, 0.3333, 0.225], ["Si", 0.8333, 0.6667, 0.225], ["Si", 0.8333, 0.1667, 0.225], ["C", 0.1667, 0.6667, 0.2391], ["C", 0.3333, 0.0, 0.2391], ["C", 0.1667, 0.1667, 0.2391], ["C", 0.3333, 0.5, 0.2391], ["C", 0.5, 0.8333, 0.2391], ["C", 0.5, 0.3333, 0.2391], ["C", 0.6667, 0.6667, 0.2391], ["C", 0.8333, 0.0, 0.2391], ["C", 0.6667, 0.1667, 0.2391], ["C", 0.8333, 0.5, 0.2391], ["C", 0.0, 0.8333, 0.2391], ["C", 0.0, 0.3333, 0.2391], ["H", 0.1667, 0.6667, 0.263], ["H", 0.3333, 0.0, 0.263], ["H", 0.1667, 0.1667, 0.263], ["H", 0.3333, 0.5, 0.263], ["H", 0.5, 0.8333, 0.263], ["H", 0.5, 0.3333, 0.263], ["H", 0.6667, 0.6667, 0.263], ["H", 0.8333, 0.0, 0.263], ["H", 0.6667, 0.1667, 0.263], ["H", 0.8333, 0.5, 0.263], ["H", 0.0, 0.8333, 0.263], ["H", 0.0, 0.3333, 0.263], ["Ga", 0.0016, 0.1609, 0.675], ["Ti", 0.6683, 0.9996, 0.6766], ["Ti", 0.9269, 0.8283, 0.8708], ["O", 0.8381, 0.4991, 0.6989], ["Ga", 0.6434, 0.6664, 0.943], ["O", 0.8261, 0.0268, 0.6941], ["Ti", 0.6872, 0.4541, 0.8137], ["Ga", 0.2677, 0.3426, 0.8852], ["Ga", 0.5077, 0.2261, 0.8701], ["O", 0.6684, 0.1726, 0.692], ["O", 0.0195, 0.0112, 0.9623], ["O", 0.6365, 0.648, 0.6998], ["O", 0.1431, 0.3276, 0.6486], ["O", 0.3263, 0.4875, 0.6958], ["O", 0.1244, 0.2024, 0.9092], ["N", 0.237, 0.4282, 0.8065], ["Ti", 0.5132, 0.6488, 0.675], ["O", 0.9036, 0.9832, 0.8615], ["O", 0.3146, 0.0284, 0.9146], ["O", 0.517, 0.0122, 0.9635], ["O", 0.5895, 0.2961, 0.7882], ["O", 0.6468, 0.8293, 0.6494], ["O", 0.3374, 0.1577, 0.6494], ["O", 0.3193, 0.8252, 0.7324], ["Ti", 0.8204, 0.015, 0.783], ["O", 0.8564, 0.5879, 0.8028], ["Ga", 0.171, 0.4809, 0.8434], ["O", 0.0633, 0.8661, 0.8435], ["Ti", 0.2561, 0.8564, 0.768], ["O", 0.4214, 0.0469, 0.7708], ["O", 0.6513, 0.3201, 0.963], ["O", 0.1677, 0.6396, 0.6952], ["O", 0.6149, 0.7826, 0.9135], ["Ti", 0.5064, 0.1941, 0.6785], ["Ga", 0.4936, 0.8192, 0.737], ["O", 0.1639, 0.8309, 0.9624], ["Ga", 0.4755, 0.1435, 0.9412], ["O", 0.773, 0.8185, 0.7816], ["Ti", 0.1723, 0.4962, 0.675], ["O", 0.586, 0.8516, 0.8547], ["O", 0.7861, 0.2876, 0.7536], ["Ga", 0.8933, 0.7249, 0.7731], ["N", 0.7161, 0.0845, 0.8057], ["Ga", 0.3966, 0.2073, 0.7755], ["O", 0.3483, 0.0271, 0.695], ["O", 0.673, 0.836, 0.9654], ["O", 0.8464, 0.6756, 0.649], ["Ga", 0.3736, 0.9232, 0.89], ["O", 0.6611, 0.3236, 0.6485], ["O", 0.2448, 0.7404, 0.9063], ["Ga", 0.8613, 0.3931, 0.8673], ["Ga", 0.2761, 0.5739, 0.7769], ["Ga", 0.8298, 0.3447, 0.6727], ["N", 0.3653, 0.5384, 0.8657], ["Ga", 0.6296, 0.04, 0.8455], ["O", 0.7249, 0.589, 0.7519], ["Ga", 0.6781, 0.5055, 0.713], ["O", 0.7995, 0.641, 0.9616], ["O", 0.1569, 0.1619, 0.6972], ["N", 0.4603, 0.0429, 0.8561], ["N", 0.5057, 0.3276, 0.7052], ["O", 0.9793, 0.1825, 0.759], ["Ga", 0.3912, 0.4371, 0.8314], ["O", 0.5575, 0.5232, 0.8077], ["Ga", 0.1433, 0.9714, 0.9357], ["Ga", 0.1673, 0.0129, 0.6763], ["O", 0.5696, 0.2752, 0.9099], ["Ti", 0.6688, 0.9727, 0.9349], ["O", 0.4961, 0.5166, 0.9637], ["Ti", 0.9453, 0.144, 0.8791], ["O", 0.1999, 0.8352, 0.6476], ["O", 0.1038, 0.2947, 0.8599], ["O", 0.2686, 0.7329, 0.7923], ["Ti", 0.6374, 0.1365, 0.7737], ["O", 0.0178, 0.5235, 0.962], ["N", 0.0852, 0.8669, 0.7739], ["O", 0.3271, 0.1503, 0.9634], ["O", 0.0013, 0.8606, 0.9081], ["O", 0.8288, 0.1483, 0.9642], ["N", 0.9957, 0.4986, 0.6513], ["O", 0.0889, 0.8278, 0.6946], ["O", 0.653, 0.9891, 0.7521], ["Ti", 0.1809, 0.678, 0.9432], ["O", 0.5082, 0.0023, 0.6491], ["Ti", 0.5765, 0.7066, 0.8746], ["O", 0.9902, 0.0651, 0.8042], ["Ga", 0.9726, 0.6529, 0.6734], ["O", 0.6517, 0.5548, 0.9115], ["O", 0.8644, 0.4627, 0.9048], ["Ga", 0.1015, 0.972, 0.8099], ["O", 0.7333, 0.6951, 0.8607], ["O", 0.6874, 0.3689, 0.8498], ["O", 0.0185, 0.014, 0.65], ["O", 0.1062, 0.4799, 0.7541], ["O", 0.3239, 0.6462, 0.6491], ["Ga", 0.6012, 0.6428, 0.7719], ["Ga", 0.3263, 0.3214, 0.7121], ["O", 0.3271, 0.6808, 0.9637], ["Ti", 0.9607, 0.325, 0.7395], ["O", 0.3875, 0.3008, 0.8605], ["Ga", 0.1483, 0.2427, 0.7861], ["O", 0.5578, 0.9942, 0.9099], ["O", 0.9977, 0.3275, 0.6969], ["O", 0.0237, 0.5119, 0.8475], ["O", 0.2614, 0.1618, 0.8052], ["O", 0.8067, 0.1931, 0.8662], ["O", 0.8327, 0.1669, 0.6484], ["N", 0.4504, 0.6502, 0.7562], ["O", 0.1499, 0.3289, 0.9638], ["Ga", 0.0075, 0.1716, 0.9446], ["O", 0.3018, 0.2862, 0.7542], ["Ti", 0.2893, 0.8324, 0.6861], ["Ti", 0.7236, 0.4534, 0.9278], ["O", 0.5011, 0.8316, 0.6949], ["O", 0.5043, 0.5186, 0.6477], ["O", 0.8527, 0.0692, 0.9163]]}, "definitions": "The barrier for holes is the channel's valence edge less the insulator's, and that for electrons is the insulator's conduction edge less the channel's. By our own rule, the glass's valence edge passes over one filled level for every 20 anions, which in oxides usually puts it 0.2 to 0.7 eV under the highest, and with nitrogen can put it further. Its conduction edge passes over up to as many empty levels that are spread over fewer than ten atoms.", "run_times": ["r²SCAN and HSE06 on the channel's crystal (8 atoms): 8 s on 16 vCPUs (Intel Xeon).", "melt, quench and vibrations of the glass with PET-MAD, 6 runs (118 atoms): 2,036 to 2,342 s each on 4 vCPUs (AMD EPYC).", "r²SCAN relaxation of the glass in the DFT code, 6 runs (118 atoms): 258 to 936 s each on 16 vCPUs (Intel Xeon).", "levels of the glass in the DFT code, once with HSE06 and twice with dielectric-dependent PBE0, 6 runs (118 atoms): 484 to 1,253 s each on 16 vCPUs (AMD EPYC, Intel Xeon).", "melt and quench of the insulator on the channel with PET-MAD, 10 runs (284 atoms): 978 to 1,568 s each on 16 vCPUs (AMD EPYC).", "r²SCAN relaxation of the stack in the DFT code, 10 runs (380 atoms): 224 to 611 s each on 16 vCPUs (Intel Xeon)."]}